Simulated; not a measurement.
{"molecule": "Ti(OiPr)4", "what": "The cross section and rate for the ionisation of tetraisopropoxotitanium (TTIP) by electrons, with its polarisability, in the gas", "formula": "C12H28O4Ti", "ligands": {"OiPr": "isopropoxo"}, "about": "Each species is calculated as one molecule in vacuum, in its lowest form found. Molecules are chosen to fill series, and some have never been made.", "series": ["The ions of M(OiPr)4, in the gas", "The ions of TiX4, in the gas", "The ions of TiCl₄₋ₙ(OiPr)ₙ, in the gas", "The ions of Ti(OiPr)ₙ, in the gas"], "method": {"structure": "The lowest form found of the neutral, a singlet, from starts that the learned potential OrbMol-v2 proposed. It was relaxed in ωB97X-D3(BJ), in PySCF.", "cross_section": "The binary-encounter-Bethe (BEB) model of Kim and Rudd (Phys. Rev. A 50, 3954), a formula with no fitted constant, on the binding and kinetic energies of Hartree–Fock orbitals from PySCF 2.15.1. Those are in def2-TZVP. The level with the largest share (89%) of the orbital that ωB97X-D3(BJ)'s ion lacks is moved to ωB97M-V's vertical ionisation energy, as is any that lies above that, and the others keep Hartree–Fock's energies, which are often too deep. The rates depend strongly on those levels, so they're rougher than the peak. It's the total over all the ions that a collision gives, but leaves out excitation followed by autoionisation. Orbitals of like energies are listed together. Atoms beyond Ne have that basis uncontracted, and SBKJC core potentials, after Huo and Kim (Chem. Phys. Lett. 319, 576). Ionisation from those cores is left out.", "on_G₀W₀'s_levels": "The same sum, on ωB97X-D3(BJ)'s orbitals in that basis, with their binding energies from PySCF's G₀W₀ (density-fitted, by analytic continuation), and with no level moved. Each estimates a band of the photoelectron spectrum, without spin–orbit coupling, though beyond about 20 eV a real band often breaks up into satellites. Levels that DFT puts deeper than 40 eV only keep DFT's energies, and are marked so. A level's make-up is Löwdin's, in the free atoms' orbitals.", "dipole_and_polarisability": "ωB97M-V without its VV10 term, in PySCF, with all electrons in x2c-TZVPPall and diffuse functions. The polarisability is the electronic part alone, from the dipole in small static fields."}, "checks_against_measurements": ["On 1 measured peak cross section of a transition metal's compound, BEB on Hartree–Fock's levels is off by 0.30 Å² (2.0%), but that is too few to judge. BEB on G₀W₀'s levels is off by 9.7%.", "The rates, and the cross sections away from the peak, aren't checked.", "On 23 measured first photoelectron bands of transition metals' compounds (mostly closed shells), G₀W₀ is off by a mean of 0.25 eV (2.6%) and at most 0.7 eV, which passes the limit of 5% that was set beforehand. Their deeper levels aren't checked.", "On 16 measured polarisabilities (of hydrides, halides, three metallocenes and OsO4), ωB97M-V is off by a mean of 0.31 Å³ (3.6%), which passes the limit of 6% that was set beforehand, as do its trends. It had no case like this one, so this counts as unchecked."], "vertical_ionisation_energy_eV": {"ωB97M-V": 9.2, "PBE0-D3(BJ)": 8.71, "r²SCAN-D4": 8.3, "B2GP-PLYP-D3(BJ)": 9.16}, "Hartree–Fock_orbitals_[binding_eV,kinetic_eV,electrons]": [[11.1, 55.4, 2, "moved to the ionisation energy"], [11.3, 54.0, 4], [12.0, 48.0, 6], [12.3, 45.4, 4], [13.6, 35.1, 6], [13.9, 36.0, 8], [14.2, 36.5, 2], [14.5, 28.2, 2], [14.6, 33.2, 8], [14.8, 29.4, 2], [14.9, 38.5, 4], [16.2, 36.2, 8], [16.8, 37.6, 8], [17.6, 34.1, 6], [17.9, 34.4, 2], [21.5, 41.3, 8], [25.4, 35.1, 8], [28.0, 41.5, 8], [35.6, 70.2, 8], [52.7, 65.9, 6], [82.9, 37.7, 2], [305.7, 436.0, 24], [558.6, 794.4, 8]], "BEB_cross_section_Å²": {"10 eV": 0.0877, "12 eV": 0.424, "15 eV": 2.8, "20 eV": 10.9, "30 eV": 24.0, "50 eV": 35.9, "70 eV": 39.2, "100 eV": 39.1, "200 eV": 32.0, "500 eV": 19.2, "1000 eV": 11.8}, "its_peak": {"eV": 82, "Å²": 39.6}, "BEB_rate_coefficient_for_Maxwellian_electrons_m³_per_s": {"kT = 2 eV": {"value": 4.7e-16, "with_the_methods'_highest_and_lowest_ionisation_energies": [4.7e-16, 5.8e-16]}, "kT = 3 eV": {"value": 4.7e-15, "with_the_methods'_highest_and_lowest_ionisation_energies": [4.7e-15, 5.2e-15]}, "kT = 5 eV": {"value": 3.8e-14, "with_the_methods'_highest_and_lowest_ionisation_energies": [3.8e-14, 4e-14]}, "kT = 10 eV": {"value": 2.3e-13, "with_the_methods'_highest_and_lowest_ionisation_energies": [2.3e-13, 2.4e-13]}}, "on_G₀W₀'s_levels": {"G₀W₀_levels_[binding_eV,kinetic_eV,electrons,make-up]": [[9.6, 60.2, 4, "70% O 2p"], [9.7, 59.0, 2, "66% O 2p, 20% C 2p"], [10.4, 53.9, 4, "56% O 2p, 24% C 2p"], [10.6, 52.8, 2, "48% O 2p, 28% C 2p"], [10.9, 50.8, 4, "38% O 2p, 31% C 2p"], [12.6, 35.5, 8, "52% C 2p, 32% H 1s"], [12.8, 35.9, 8, "45% C 2p, 33% H 1s"], [13.3, 41.3, 2, "45% C 2p, 24% H 1s"], [13.6, 30.1, 4, "57% C 2p, 35% H 1s"], [13.6, 32.6, 2, "55% C 2p, 33% H 1s"], [13.6, 37.8, 6, "48% C 2p, 27% H 1s"], [13.9, 28.4, 2, "57% C 2p, 36% H 1s"], [14.6, 34.6, 8, "59% C 2p"], [15.3, 36.8, 8, "55% C 2p"], [16.0, 34.4, 6, "51% C 2p, 21% O 2p"], [16.2, 34.9, 2, "49% C 2p, 23% O 2p"], [19.1, 42.6, 8, "26% H 1s, 26% C 2s"], [22.4, 35.9, 8, "48% C 2s, 32% H 1s"], [24.2, 43.6, 8, "50% C 2s, 22% H 1s"], [29.7, 69.5, 8, "60% O 2s"], [44.8, 64.7, 6, "96% Ti 3p", "DFT's"], [70.0, 37.0, 2, "96% Ti 3s", "DFT's"], [279.8, 435.5, 24, "99% C 1s", "DFT's"], [522.3, 793.8, 8, "100% O 1s", "DFT's"]], "BEB_cross_section_Å²": {"10 eV": 0.108, "12 eV": 1.28, "15 eV": 5.42, "20 eV": 15.6, "30 eV": 30.6, "50 eV": 43.3, "70 eV": 46.3, "100 eV": 45.6, "200 eV": 36.8, "500 eV": 21.8, "1000 eV": 13.3}, "its_peak": {"eV": 78, "Å²": 46.5}, "BEB_rate_coefficient_for_Maxwellian_electrons_m³_per_s": {"kT = 2 eV": 8.7e-16, "kT = 3 eV": 7.8e-15, "kT = 5 eV": 5.5e-14, "kT = 10 eV": 3e-13}, "agreement": "Its first level, at 9.47 eV, is 3% above ωB97M-V's vertical ionisation energy. Its peak is 18% above that on Hartree–Fock's levels, and its rate at kT = 3 eV is 64% above theirs."}, "in_ωB97M-V": {"dipole_moment_D": 1.88, "mean_polarisability_Å³": 30.3}, "atoms_in_ωB97X-D3(BJ)_Å": "Ti 0.000 0.000 0.000; C -1.828 -2.991 0.678; C -2.475 -1.789 -0.001; C -2.735 -2.024 -1.486; O -1.666 -0.640 0.169; H -2.473 -3.880 0.597; H -1.656 -2.781 1.745; H -0.855 -3.216 0.213; H -3.438 -1.573 0.498; H -3.410 -2.882 -1.635; H -3.198 -1.136 -1.942; H -1.789 -2.232 -2.011; C -1.930 2.259 -1.841; C -0.596 1.793 -2.413; C -0.760 0.948 -3.672; O 0.120 1.053 -1.442; H -1.770 2.859 -0.932; H -2.554 1.392 -1.573; H -2.476 2.876 -2.574; H 0.020 2.679 -2.656; H -1.364 0.053 -3.451; H 0.222 0.621 -4.047; H -1.263 1.521 -4.467; C 3.081 -0.885 -1.627; C 2.054 -1.913 -1.165; C 1.245 -2.484 -2.326; O 1.184 -1.336 -0.208; H 3.785 -1.334 -2.346; H 2.573 -0.037 -2.113; H 3.655 -0.503 -0.771; H 2.580 -2.742 -0.656; H 0.696 -1.677 -2.837; H 1.903 -2.975 -3.060; H 0.518 -3.227 -1.963; C 0.658 3.362 1.282; C 1.250 2.048 1.782; C 2.640 1.786 1.208; O 0.376 0.979 1.468; H 0.590 3.350 0.182; H -0.352 3.508 1.694; H 1.285 4.217 1.583; H 1.321 2.084 2.885; H 3.348 2.571 1.517; H 2.600 1.773 0.106; H 3.021 0.814 1.555", "run_times": ["ωB97X-D3(BJ) relaxations of a neutral species, with its vibrations, and its single points in four functionals and with spin–orbit coupling, and its ions at that structure, its Hartree–Fock orbitals and its dipole in small fields, in PySCF (45 atoms): 4,485 s on 32 vCPUs (AMD EPYC).", "ωB97X-D3(BJ) single points of a neutral and its cation, with the neutral's Hartree–Fock orbitals and G0W0 levels, in PySCF (45 atoms): 2,972 s on 32 vCPUs (AMD EPYC)."]}